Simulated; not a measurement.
{"formula": "AgTa3O8", "space_group": "Ibam", "property": "electric field gradients and quadrupole couplings", "method": {"name": "r²SCAN", "program": "dft", "known_error": "In our tests on 74 crystals, 83 quadrupole couplings of various elements lay typically 10% from the measured ones, and within 25% four times in five, though small ones can be far off."}, "notes": ["The gradients are for atoms at rest. Vzz is the tensor's principal value of largest size. A coupling is the size of eQVzz/h, for the isotope's tabulated quadrupole moment Q (Stone, IAEA, INDC(NDS)-0833, 2021). A site's number counts its element's sites in the structure's order.", "Spin–orbit coupling is left out, which can move the gradients at and beside Ta. In our tests it moved some heavy elements' by next to nothing, and Bi's in Bi₂Se₃ by over half.", "The remaining notes are on the crystal's structure and ground state.", "r²SCAN puts Cu's and Ag's filled d levels too high, so such a compound's gap is typically 0.8 to 1.5 eV too narrow, and can close."], "caution": "Some of these results are doubtful; see the notes after them.", "values": {"sites": {"Ag": {"Vzz_1e21_V_per_m2": -4.14, "asymmetry": 0.85}, "Ta1": {"Vzz_1e21_V_per_m2": -17.0, "asymmetry": 0.55, "isotope": "181Ta", "quadrupole_coupling_size_MHz": 1303, "highest_NQR_line_MHz": 270}, "Ta2": {"Vzz_1e21_V_per_m2": 31.4, "asymmetry": 0.57, "isotope": "181Ta", "quadrupole_coupling_size_MHz": 2404, "highest_NQR_line_MHz": 498}, "O1": {"Vzz_1e21_V_per_m2": 0.82, "asymmetry": 0.38, "Vzz_axis": "towards a neighbouring Ta", "isotope": "17O", "quadrupole_coupling_size_MHz": 0.508, "highest_NQR_line_MHz": 0.149}, "O2": {"Vzz_1e21_V_per_m2": -2.18, "asymmetry": 0.37, "Vzz_axis": "at 80° to its shortest bond (to Ta)", "isotope": "17O", "quadrupole_coupling_size_MHz": 1.35, "highest_NQR_line_MHz": 0.395}, "O3": {"Vzz_1e21_V_per_m2": 2.86, "asymmetry": 0.36, "Vzz_axis": "towards a neighbouring Ta", "isotope": "17O", "quadrupole_coupling_size_MHz": 1.77, "highest_NQR_line_MHz": 0.518}}}, "structure": {"cell": {"a": 7.283, "b": 10.523, "c": 6.956}, "sites": [["Ag", "4a", 0, 0, 0.25], ["Ta", "4b", 0.5, 0, 0.25], ["Ta", "8j", 0.2412, 0.2672, 0], ["O", "8j", 0.0066, 0.8242, 0], ["O", "8j", 0.1199, 0.4342, 0], ["O", "16k", 0.1891, 0.3545, 0.2961]], "relaxed_in": "r²SCAN", "starting_structure": "a calculated one from the Materials Project"}, "ground_state": {"method": "r²SCAN", "program": "dft", "energy_above_hull_meV_per_atom": 10, "magnetic_order": "none"}, "notes_on_the_results": {"notes": ["By Löwdin's projections, O1's p orbital along the axis of Vzz holds 1.65 electrons, and the two across it 1.66 each on average; O2's p orbital along the axis of Vzz holds 1.70 electrons, and the two across it 1.61 each on average; O3's p orbital along the axis of Vzz holds 1.60 electrons, and the two across it 1.69 each on average. These counts move charge from anions to cations, so they compare only between sites with like neighbours, and to about 0.03 electron. In our tests an imbalance of under 0.2 electron followed the gradient poorly.", "Where the asymmetry is near 1, Vzz's sign and axis say little."]}, "run_times": {"this_property": ["r²SCAN single point with electric field gradients (24 atoms, 144 k-points): 25 s on 4 vCPUs (AMD EPYC).", "r²SCAN single point (24 atoms, 144 k-points): 39 s on 4 vCPUs (AMD EPYC).", "Together these used 4.3 vCPU-minutes."]}}